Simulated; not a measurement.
{"formula": "ZnS", "space_group": "P6_3mc", "property": "thermal expansion", "method": {"name": "the quasi-harmonic approximation to first order (Grüneisen's relation), by finite displacements in r²SCAN", "program": "The DFT code for the forces and stresses, with our own scripts for the phonons and their sums", "known_error": "In our test of r²SCAN on 31 insulators without moments, mostly simple and all bonded in three dimensions, the mean coefficient near 300 K was typically 9% from the measured one, and nine in ten were within 20%, while the seven whose axes were compared, all uniaxial, were typically 1 × 10⁻⁶/K off along an axis and 4 at worst, which a crystal that expands more may exceed."}, "notes": ["The phonons are frozen waves at 2 special wavevectors, in supercells of up to 80 atoms, with the crystal pulled and pushed by up to 0.8%.", "The modes and the stiffness are kept as at 0 K, so above 300 K a real crystal's coefficient usually rises further than these do.", "The full quasi-harmonic approximation, which lets the crystal soften as it swells and here, as a simplification, takes each frequency as a straight line in the strain, tends to overshoot in insulators.", "The listed modes are at the volume of 0 K, and their Grüneisen parameters are for pressure from all sides. A single mode's is less sure than a group's, above all at a low frequency.", "Left out are defects, melting and other changes of phase, and any anharmonicity beyond the modes' shift with strain.", "A mean coefficient is over the directions, and at one temperature unless a range is named. The bulk moduli are Reuss's bound. Those at 0 and 300 K are the static lattice's at those temperatures' volumes, so they have only the softening that comes from swelling. The modes are grouped by frequency, and their Grüneisen parameters are weighted by heat capacity. Those, the thermal pressures and any compliances are at the volume of 0 K with zero-point motion, and the mean coefficient is the thermal pressure over three times the modulus there.", "Wavevectors q are in the reciprocal axes of the conventional cell.", "The remaining notes are on the crystal's structure and ground state.", "The gap in r²SCAN is typically 20 to 30% too narrow, by our tests."], "caution": "Some of these results are doubtful; see the notes after them.", "values": {"mean_linear_expansion_at_300_K_1e-6_per_K": 7.4, "expansion_by_axis_at_300_K_1e-6_per_K": {"a": 7.5, "b": 7.5, "c": 7.1}, "thermal_pressure_by_axis_at_300_K_MPa_per_K": {"a": 1.7, "b": 1.7, "c": 1.7}, "compliances_at_0_K_per_TPa": {"S11 + S12": 6.25, "S13": -1.9, "S33": 8.06}, "mean_linear_expansion_by_temperature_1e-6_per_K": {"100 K": null, "200 K": 6.1, "300 K": 7.4, "400 K": 7.9, "500 K": 8.1, "700 K": 8.4, "1000 K": 8.5, "1300 K": 8.6}, "mean_linear_expansion_from_300_to_1000_K_1e-6_per_K": 8.2, "fully_quasi_harmonic_expansion_at_300_K_1e-6_per_K": 7.6, "mean_gruneisen_parameter_at_300_K": 0.9, "mean_frequency_by_third_of_the_modes_cm-1": {"lowest": 93, "middle": 230, "highest": 319}, "gruneisen_parameter_by_third_of_the_modes": {"lowest": -0.1, "middle": 1.4, "highest": 1.5}, "part_of_mean_expansion_by_third_of_the_modes_1e-6_per_K": {"lowest": -0.3, "middle": 3.9, "highest": 3.7}, "thermal_pressure_at_300_K_MPa_per_K": 1.7, "zero_point_swelling_percent_of_volume": 0.53, "volume_at_300_K_Å3_per_atom": 19.75, "density_at_300_K_g_per_cm3": 4.1, "static_bulk_modulus_GPa": 79, "bulk_modulus_at_0_K_GPa": 77, "bulk_modulus_at_300_K_GPa": 76, "heat_capacity_at_constant_pressure_at_300_K_J_per_K_mol_atoms": 22.7, "specific_heat_at_300_K_J_per_g_K": 0.465, "calculated_wavevectors": [{"at": "q = (1/4, 0, 0)", "percent_of_zone": 50.0, "modes_as_cm-1_and_gruneisen_parameter": [[58, -0.6], [59, -0.4], [64, -0.5], [64, -0.4], [67, -0.2], [70, 0.0], [75, -0.4], [75, -0.3], [83, -0.1], [83, -0.4], [83, -0.4], [84, -0.1], [87, -0.5], [87, -0.5], [88, -0.5], [100, 0.2], [101, 0.2], [113, 0.4], [113, 0.4], [117, 0.4], [126, 1.1], [137, 1.1], [137, 1.1], [154, 1.1], [154, 1.1], [169, 1.1], [170, 1.12], [182, 1.14], [183, 1.12], [187, 1.13], [278, 1.83], [279, 1.82], [280, 1.82], [280, 1.81], [283, 1.8], [283, 1.8], [284, 1.81], [285, 1.81], [289, 1.8], [291, 1.8], [291, 1.77], [292, 1.76], [293, 1.79], [295, 1.79], [296, 1.79], [299, 1.66], [300, 1.64], [304, 1.48], [305, 1.47], [305, 1.41], [332, 1.32], [333, 1.3], [333, 1.36], [334, 1.36], [335, 1.44], [335, 1.26], [336, 1.28], [337, 1.2], [337, 1.18], [338, 1.18]]}, {"at": "q = (1/4, 1/4, 0)", "percent_of_zone": 50.0, "modes_as_cm-1_and_gruneisen_parameter": [[81, -0.5], [83, -0.4], [84, -0.5], [87, -0.3], [88, -0.4], [91, -0.4], [93, -0.3], [100, 0.1], [101, 0.1], [104, 0.2], [104, 0.2], [107, 0.3], [108, 0.3], [110, 0.3], [110, 0.3], [112, 0.3], [114, 0.2], [116, 0.2], [118, 0.2], [120, 0.1], [169, 1.1], [173, 1.09], [175, 1.09], [182, 1.1], [184, 1.09], [188, 1.14], [190, 1.19], [190, 1.16], [190, 1.16], [191, 1.17], [288, 1.82], [288, 1.82], [291, 1.79], [292, 1.77], [295, 1.79], [297, 1.69], [299, 1.75], [300, 1.54], [301, 1.42], [301, 1.51], [302, 1.55], [302, 1.53], [303, 1.55], [303, 1.53], [304, 1.51], [305, 1.51], [308, 1.67], [308, 1.61], [312, 1.6], [312, 1.62], [328, 1.47], [328, 1.47], [333, 1.48], [333, 1.46], [334, 1.5], [334, 1.52], [334, 1.46], [334, 1.39], [334, 1.43], [335, 1.4]]}]}, "measured": ["Measured on ZnS (zincblende, F-43m): Grüneisen parameter -0.14 (low-temperature limit, from thermal expansion).", "Measured on ZnS (phase not stated): Grüneisen parameter 0.63 (298 K).", "Measured on ZnS (phase not stated): Grüneisen parameter 0.75 (high-temperature value, thermal expansion).", "Measured on ZnS (phase not stated): bulk modulus 77.6 GPa.", "Measured on ZnS (sphalerite, F-43m): bulk modulus 75.2 GPa (isotropic polycrystal average).", "Measured on ZnS (phase not stated): density 3980 kg/m³ (298 K).", "Measured on ZnS (wurtzite, P63mc): density 4.1 g/cm³ (synthetic).", "Measured on ZnS (hexagonal, P63mc): density 4.09 g/cm³.", "Measured on ZnS (F-43m): heat capacity 46 J/(mol K) (298.15 K, evaluated table of thermochemical data).", "Measured on ZnS (sphalerite, F-43m): heat capacity 11 cal/(mol K) (298 K).", "Measured on ZnS (phase not stated): linear thermal expansion coefficient 7 10⁻⁶/K (300 K, standard grade).", "Measured on ZnS (hexagonal, P63mc): linear thermal expansion coefficient 6.5 10⁻⁶/K (in the basal plane).", "Measured on ZnS (hexagonal, P63mc): linear thermal expansion coefficient 4.6 10⁻⁶/K (along c).", "Measured on ZnS (F-43m): linear thermal expansion coefficient 6.5 10⁻⁶/K (polycrystal, CVD, treated at high temperature and pressure).", "Measured on ZnS (phase not stated): linear thermal expansion coefficient 7 10⁻⁶/K.", "Measured on ZnS (α (hexagonal), P63mc): linear thermal expansion coefficient 4.59 10⁻⁶/K (single crystal, along c).", "Measured: volume 19.76 Å³/atom (10-layer polytype, diffraction)."], "structure": {"cell": {"a": 3.811, "c": 31.137}, "sites": [["Zn", "2a", 0, 0, 0], ["Zn", "2a", 0, 0, 0.2002], ["Zn", "2b", "1/3", "2/3", 0.1001], ["Zn", "2b", "1/3", "2/3", 0.4001], ["Zn", "2b", "1/3", "2/3", 0.8001], ["S", "2a", 0, 0, 0.0749], ["S", "2a", 0, 0, 0.2751], ["S", "2b", "1/3", "2/3", 0.1752], ["S", "2b", "1/3", "2/3", 0.475], ["S", "2b", "1/3", "2/3", 0.8751]], "relaxed_in": "r²SCAN", "starting_structure": "a measured one from the Crystallography Open Database"}, "ground_state": {"method": "r²SCAN", "program": "dft", "energy_above_hull_meV_per_atom": 0, "magnetic_order": "none"}, "notes_on_the_results": {"notes": ["As a check, a set that samples the zone more coarsely (one special wavevector, in a supercell of 40 atoms) gives a mean coefficient of 6.4 × 10⁻⁶/K and a mean Grüneisen parameter of 0.78, both at 300 K. Along an axis the two sets' coefficients differ by up to 1.6 × 10⁻⁶/K. Both sets were chosen by the learned potentials PET-OMAD and PET-MAD, which give 6.1 and 6.9 × 10⁻⁶/K for the mean coefficient at 300 K, on structures that the potentials relaxed and DFT didn't.", "At 100 K these wavevectors give a mean coefficient of 2.5 × 10⁻⁶/K, which may be far off and isn't counted as a result, since they stand poorly for the lowest modes.", "In the coarser set of wavevectors, the Grüneisen parameters of the groups of modes differ by up to 0.31, and their mean frequencies by up to 6%.", "Modes with a negative Grüneisen parameter cancel 8% of what the rest adds to the mean coefficient. In the coarser set that share is 17%.", "In DFT the crystal has no imaginary mode at the wavevectors that were calculated for these numbers, near the volume that zero-point motion gives it. It is stable throughout the zone in the learned potentials PET-OMAD, PET-MAD and PET-OMat, on structures that the potentials relaxed and DFT didn't.", "A separate calculation of its harmonic spectrum, by frozen waves, found no imaginary mode at its own wavevectors."]}, "run_times": {"this_property": ["The learned potential PET-OMAD, relaxation, and quasi-harmonic phonons in supercells (20-atom unit cell): 2.0 min on 4 vCPUs (Intel Xeon).", "The learned potential PET-MAD, relaxation, and quasi-harmonic phonons in supercells (20-atom unit cell): 2.6 min on 4 vCPUs (Intel Xeon).", "The learned potential PET-OMat, relaxation, and quasi-harmonic phonons in supercells (20-atom unit cell): 1.9 min on 4 vCPUs (Intel Xeon).", "r²SCAN single point, 28 runs (20 atoms, 64 k-points): 13 to 19 s each on 4 vCPUs (AMD EPYC), summing to 7.5 min.", "r²SCAN single point, 80 runs (40 atoms, 24 k-points): 13 to 39 s each on 16 vCPUs (AMD EPYC), summing to 31 min.", "r²SCAN single point, 140 runs (80 atoms, 12 k-points): 2.2 to 17 min each on 4 vCPUs (Intel Xeon), summing to 16 h.", "Together these used 72 vCPU-hours."]}}